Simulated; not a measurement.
{"subject": "Diffusion of one Na adatom on bare α-quartz SiO₂(0001), closed by siloxane bridges", "series": ["Adatoms on bare α-quartz SiO₂(0001), closed by siloxane bridges, in which the adatom changes", "Na adatoms on bare faces of compounds and semiconductors, in which the substrate changes"], "substrate": "The cell has H₁₄O₇₇Si₃₅ and one adatom, in 12.88 × 12.88 Å at 120°, and is 23.4 Å high. The slab was cut from the bulk crystal, with five planes of Si. Its lowest layers are held at the bulk's places, and their cut bonds are capped with OH. Its top was annealed with the learned potential PET-MAD-S 1.6, and r²SCAN+rVV10 then chose among several forms. Its lattice constants are r²SCAN+rVV10's. Its highest filled level lies at its back. The clean slab was relaxed in each semilocal method, also from one random shake, which found nothing lower by over 0.02 eV.", "method": {"r²SCAN+rVV10": "Plane-wave PAW in the DFT code, with a cutoff of 570 eV (the middle of a smooth one), 2 × 2 k-points centred on Γ, Gaussian smearing of 0.01 eV extrapolated to zero, and a dipole correction. Spin is collinear, with a free moment. Each site and saddle is converged to 0.03 eV/Å on DFT's own forces, and each saddle's DFT curvature along its path is negative or nearly zero, unless a doubt says otherwise. Forces had an SCF tolerance of 1e-6 eV an atom, which is looser than the default. Each energy had the default, and the program's search for lower electronic states.", "rev-vdW-DF2": "Converged in the same way in the same cell, with a cutoff of 510 eV. r²SCAN+rVV10's points didn't give its barriers, so it had a search of its own, from those paths.", "PBEsol": "Converged in the same way in the same cell, with a cutoff of 510 eV. r²SCAN+rVV10's points didn't give its barriers, so it had a search of its own, from those paths.", "HSE06+D3(BJ)": "Single points on r²SCAN+rVV10's structures, at 510 eV, with the search for lower electronic states. D3 has its published weights, under which its coefficients can jump along a path, so the barriers are HSE06's without it. Only each route's highest saddle was repeated.", "search": "The learned potential PET-MAD-S v1.6.0 and then PET-OMat-S v1.0.0, corrected to this case's 507 r²SCAN+rVV10 points, proposed the structures. From 18 unlike places it found 16 sites and traced 22 paths between sites. Exchange with the surface's atoms isn't covered. Every energy here is DFT's, but which sites a saddle joins, and the stability of each point in other directions, rest on that corrected potential. Routes that stop at a minimum beneath the surface weren't sought.", "left_out": "The energies have no zero-point or thermal part, and no spin–orbit coupling. The cell is neutral, and the surface has no defects but those named."}, "known_errors": ["Against 87 measured barriers on flat faces, mostly of metals, r²SCAN+rVV10's median error is 26% (0.08 eV), more often too high than too low, which misses our mark of 20%. Between cases that share an adatom or a substrate and differ by over 0.1 eV, it has the right order in 169 of 186 pairs, with a mean error of 47% of the mean difference. The measurements have errors too, and those of different laboratories sometimes differ severalfold. Only 9 of them aren't on metals (Ge(001), Si(001), TiO2(110), graphene), and there the median error is 31% (0.09 eV), or 26% in PBEsol.", "Against 26 measured adsorption energies of metal atoms, nearly all on metals, r²SCAN+rVV10's median error is 26% (0.53 eV; always guessing the measured median gives 15%), and it binds too strongly in 21. That misses our mark of 10%.", "A harder search from other starts, begun on another potential, was made for 19 random cases of this sort (4 slower ones, on the less symmetric faces above all, had not ended, and may do worse). It changed 1 of 18 barriers by over 0.03 eV (+0.12 eV), and 3 more had a value in only one of the searches. Rearranged structures are only met by chance, and it met one over 0.1 eV below the usual search's lowest in 4 of those cases. In one its lowest site was 0.1 eV (3%) lower.", "Thicker or wider slabs of this sort weren't tried with an adatom."], "meanings": "An adsorption energy is from the clean slab and the free atom, and is negative where the atom binds. A barrier for hopping is the highest saddle on the lowest route that was found from the adatom's lowest site to a copy of it, less that site's energy. A structure counts as rearranged, and not as a site, if an atom of the slab has left its place, or if the adatom lies over 2 Å below where it would touch the slab from above (by covalent radii).", "doubts": ["Some of these results are doubtful; see the notes after them."], "energies_eV": {"barrier for hopping, in the easiest direction": {"r²SCAN+rVV10": 0.082, "rev-vdW-DF2": 0.142}, "adsorption energy": {"r²SCAN+rVV10": -0.182, "rev-vdW-DF2": -0.274, "PBEsol": -0.189}}, "not_found": ["The barrier for hopping in the easiest direction isn't given in PBEsol, as PBEsol's lowest route runs below the site from which it starts, by 0.16 eV on the corrected potential (though DFT converged no well as deep), so the atom may be trapped on the way. That route's top lies 0.15 eV above the site.", "HSE06 has no barrier for hopping in the easiest direction, as it puts the saddle's structure 0.101 eV below the site's.", "The adsorption energy isn't given in HSE06+D3(BJ), as it puts a saddle's structure at least 0.10 eV below the site's."], "agreement_between_methods": ["The barrier for hopping spans 0.060 eV among these 2 methods, or 54% of their mean size.", "The adsorption energy spans 0.092 eV among these 3 methods, or 43% of their mean size.", "They agree on the sign of each energy that more than one of them gives."], "rates_per_second": {"about": "At 25, 100, 250 and 400 °C, for crossing one copy of that saddle from the site that its barrier counts from, by transition-state theory with no tunnelling or recrossing. The prefactors haven't been checked against measurements, and an error of 0.1 eV in a barrier changes a rate 49-fold at 25 °C and 5.6-fold at 400 °C.", "hopping, in the easiest direction": {"prefactor": "6.2e12, 7.8e12, 1.1e13, 1.4e13 (assumed to be kT/h, so these rates may be tenfold off or more)", "note": "The barrier is under 3 kT from 100 °C in r²SCAN+rVV10, and from 400 °C in rev-vdW-DF2. The motion is then no longer by separate hops, and the rate is only a scale.", "r²SCAN+rVV10": "2.6e11, 6.1e11, 1.8e12, 3.4e12", "rev-vdW-DF2": "2.5e10, 9.4e10, 4.7e11, 1.2e12", "fastest_over_slowest": "10, 6.5, 3.8, 2.8"}}, "routes_in_r²SCAN+rVV10": {"barrier for hopping, in the easiest direction": "Routes of this height span the whole plane. On the corrected potential one of them has 6 moves, of 1.5, 0.9, 1.1, 1.0, 2.4 and 1.6 Å, and advances by (3.7, 3.2) Å."}, "sites_and_saddles_in_r²SCAN+rVV10": {"lowest site": {"nearest_neighbours_A": "1 O at 2.57, 1 O at 2.61, 1 O at 2.69, 1 O at 3.44, 1 O at 3.50, 1 O at 3.59, 2 Si at 3.68", "height_over_the_clean_slab's_outermost_atom_A": 1.76, "most_displaced_atom_of_the_slab": "O, by 0.03 Å", "adatom's_Bader_charge_e": 0.34, "adatom's_Hirshfeld_moment_muB": 0.6, "cell's_moment_muB": 1.0, "highest_filled_and_lowest_empty_level_at_the_sampled_k_points_from_the_vacuum_eV": {"HSE06+D3(BJ)": [-2.84, -2.62]}, "atoms_around_the_adatom_A": "Na 0.00 0.00 0.00; O 0.35 -1.84 -1.76; O 1.41 1.21 -1.83; O -1.74 0.60 -1.96; O -0.56 2.91 -1.75; O -2.26 -1.96 -1.83; O 2.83 -0.98 -1.98; Si -0.92 -2.62 -2.41; Si 0.89 2.65 -2.39; Si 1.82 -2.14 -2.39; Si 2.77 0.57 -2.41; Si -1.84 2.16 -2.40; Si -2.80 -0.54 -2.38"}, "saddle of the hop": {"energy_over_the_lowest_site_eV": 0.082, "nearest_neighbours_A": "1 O at 3.78, 1 O at 4.11, 1 O at 4.31, 1 Si at 4.46, 1 Si at 4.47", "height_over_the_clean_slab's_outermost_atom_A": 3.59, "most_displaced_atom_of_the_slab": "O, by 0.01 Å", "adatom's_Bader_charge_e": 0.08, "adatom's_Hirshfeld_moment_muB": 0.87, "cell's_moment_muB": 1.0, "highest_filled_and_lowest_empty_level_at_the_sampled_k_points_from_the_vacuum_eV": {"r²SCAN+rVV10": [-3.11, -2.28], "HSE06+D3(BJ)": [-3.22, -2.11]}, "adatom's_rough_share_of_the_motion_along_the_path": 0.97, "atoms_around_the_adatom_A": "Na 0.00 0.00 0.00; O -0.68 -0.58 -3.67; O 1.94 -0.48 -3.59; O -0.17 1.99 -3.82; Si 0.67 -1.24 -4.23; Si -1.20 0.84 -4.22"}}, "in_the_other_searches": {"rev-vdW-DF2": {"lowest site": {"nearest_neighbours_A": "1 O at 2.49, 1 O at 2.51, 1 O at 2.56", "size_of_the_adatom's_moment_muB": 0.35}, "saddle of the easiest hop": {"nearest_neighbours_A": "1 O at 3.41, 1 O at 3.72, 1 O at 3.90, 1 Si at 4.10, 1 Si at 4.18", "size_of_the_adatom's_moment_muB": 0.8}}, "PBEsol": {"lowest site": {"nearest_neighbours_A": "1 O at 2.46, 1 O at 2.47, 1 O at 2.51", "size_of_the_adatom's_moment_muB": 0.36}, "saddle of the easiest hop": {"nearest_neighbours_A": "1 O at 3.61, 1 O at 3.87, 1 O at 4.18, 1 Si at 4.26, 1 Si at 4.35", "size_of_the_adatom's_moment_muB": 0.83}}}, "clean_surface": {"band_edges_on_a_Γ_centred_3x3_mesh_from_the_vacuum_eV": {"r²SCAN+rVV10": [-8.75, -2.25], "HSE06+D3(BJ)": [-9.68, -1.99]}, "the_same_at_the_k_points_of_the_adatom's_runs,_which_can_miss_the_edges": {"r²SCAN+rVV10": [-8.75, -2.25], "HSE06+D3(BJ)": [-9.68, -1.99]}}, "free_atom": {"moment_muB": {"r²SCAN+rVV10": 1.0, "rev-vdW-DF2": 1.0, "PBEsol": 1.0, "HSE06+D3(BJ)": 1.0}}, "notes_on_the_results": {"doubts": ["The search in r²SCAN+rVV10, rev-vdW-DF2 and PBEsol ended with a site or path that DFT hadn't converged and that might change a barrier.", "In rev-vdW-DF2 and PBEsol the routes are those of an earlier round of the search. The last round's corrected potential lost one of them, or put its site or top at a point that DFT hadn't converged, within 0.1 eV."]}, "run_times": ["r²SCAN+rVV10 relaxation of a clean slab (126 atoms): 133 s on 16 vCPUs (AMD EPYC).", "search for sites and paths on the learned potential PET-MAD-S v1.6.0 (127 atoms): 483 s on 16 vCPUs (Intel Xeon).", "r²SCAN+rVV10 single points that steer the search in the DFT code, 37 runs (127 atoms): 63 to 570 s each on 16 vCPUs (AMD EPYC, AMD EPYC 9755, Intel Xeon, Intel Xeon Platinum 8488C).", "search for sites and paths on the learned potential PET-OMat-S v1.0.0, corrected to the DFT points so far, 85 runs (127 atoms): 197 to 6,928 s each on 16 vCPUs (AMD EPYC, Intel Xeon).", "r²SCAN+rVV10 points that settle a minimum, and its search for lower states, in the DFT code (127 atoms): 412 s on 16 vCPUs (Intel Xeon).", "r²SCAN+rVV10 points that settle a saddle, and its search for lower states, in the DFT code, 22 runs (127 atoms): 167 to 4,869 s each on 16 vCPUs (AMD EPYC, Intel Xeon).", "r²SCAN+rVV10 points that settle a saddle, and its search for lower states, in the DFT code, 28 runs (127 atoms): 35 to 245 s each on one H100.", "r²SCAN+rVV10 single points that steer the search in the DFT code, 14 runs (127 atoms): 10 to 20 s each on one H100.", "r²SCAN+rVV10 single point of a clean slab, with the search for lower states, in the DFT code (126 atoms): 94 s on 16 vCPUs (AMD EPYC).", "r²SCAN+rVV10 states of a free atom in the DFT code (1 atoms): 80 s on 8 vCPUs (Intel Xeon).", "r²SCAN+rVV10 single point of a clean slab, for its band edges, in the DFT code (126 atoms): 9 s on one H200.", "r²SCAN+rVV10 single points for the adatom's vibrations in the DFT code, 4 runs (127 atoms): 26 to 40 s each on one H100.", "rev-vdW-DF2 relaxation of a clean slab, 2 runs (126 atoms): 51 to 111 s each on 16 vCPUs (AMD EPYC).", "rev-vdW-DF2 single point of a clean slab, with the search for lower states, in the DFT code (126 atoms): 117 s on 16 vCPUs (AMD EPYC).", "rev-vdW-DF2 states of a free atom in the DFT code (1 atoms): 24 s on 8 vCPUs (AMD EPYC).", "rev-vdW-DF2 points that settle a minimum, and its search for lower states, in the DFT code, 8 runs (127 atoms): 30 to 77 s each on one H100.", "rev-vdW-DF2 points that settle a saddle, and its search for lower states, in the DFT code, 75 runs (127 atoms): 28 to 222 s each on one H100.", "rev-vdW-DF2 single points that steer the search in the DFT code, 77 runs (127 atoms): 9 to 35 s each on one H100.", "PBEsol relaxation of a clean slab, 2 runs (126 atoms): 35 to 86 s each on 16 vCPUs (AMD EPYC).", "PBEsol single point of a clean slab, with the search for lower states, in the DFT code (126 atoms): 106 s on 16 vCPUs (AMD EPYC).", "PBEsol states of a free atom in the DFT code (1 atoms): 26 s on 8 vCPUs (Intel Xeon).", "PBEsol points that settle a minimum, and its search for lower states, in the DFT code, 6 runs (127 atoms): 29 to 89 s each on one H100.", "PBEsol points that settle a saddle, and its search for lower states, in the DFT code, 104 runs (127 atoms): 27 to 202 s each on one H100.", "PBEsol single points that steer the search in the DFT code, 127 runs (127 atoms): 9 to 26 s each on one H100.", "HSE06+D3(BJ) single point of a clean slab, with the search for lower states, in the DFT code (126 atoms): 33 s on one H200.", "HSE06+D3(BJ) states of a free atom in the DFT code (1 atoms): 64 s on 8 vCPUs (Intel Xeon).", "HSE06+D3(BJ) single point of a clean slab, for its band edges, in the DFT code (126 atoms): 13 s on one H100.", "HSE06+D3(BJ) single points, with the search for lower states, in the DFT code, 2 runs (127 atoms): 61 to 88 s each on one H100."]}